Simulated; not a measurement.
{"formula": "NiP2", "space_group": "C2/c", "property": "relaxed structure and ground state", "method": {"name": "BEEF-vdW", "program": "VASP 6.6.1", "in_general": "The crystal is relaxed with density functional theory in VASP, a plane-wave PAW code, using BEEF-vdW, a nonlocal van der Waals functional that was trained on molecules, solids and surfaces, with spin. DFT starts from a learned potential's guess (PET-MAD or PET-OMat) where that lies near the starting structure, and from the starting structure too where the guess goes far. A few collinear magnetic orders are tried wherever a moment survives, and the relaxation keeps the starting symmetry unless such an order lowers it. All this is at 0 K, for perfectly ordered crystals, without zero-point energy, spin–orbit coupling or a Hubbard U. VASP gives the energies, forces and stresses, and our own optimiser moves the atoms and the cell, with the stress corrected for the finite cutoff."}, "structure": {"cell": {"a": 6.556, "b": 5.628, "c": 5.65, "beta": 119.51}, "sites": [["Ni", "4c", 0.25, 0.25, 0], ["P", "8f", 0.1937, 0.1161, 0.333]], "relaxed_in": "BEEF-vdW", "starting_structure": "a measured one from the Crystallography Open Database", "before_relaxation": {"space_group": "C2/c", "cell": {"a": 6.352, "b": 5.604, "c": 5.621, "beta": 119.62}, "sites": [["Ni", "4c", 0.25, 0.25, 0], ["P", "8f", 0.1995, 0.1153, 0.3361]]}}, "values": {"volume_Å3_per_atom": 15.12, "density_g_per_cm3": 4.42, "formation_energy_eV_per_atom": -0.345, "band_gap_eV": 0.45, "least_direct_gap_eV": 0.51, "magnetic_order": "none"}, "measured": ["Measured at an unlisted temperature: a = 6.352 Å, b = 5.604 Å, c = 5.621 Å and β = 119.62° (Kristallografiya 45, 974, 2000; COD 1526196). The relaxed volume is 4.3% larger. In the measured cell, the relaxed fractional coordinates put every atom within 0.04 Å of its measured place."], "notes_on_the_results": {"notes": ["Relaxed NiP₂: space group C2/c, 6 atoms in the primitive cell, 15.12 Å³ per atom, 4.42 g/cm³", "Neighbours: Ni has 4 P at 2.22 Å [NiP₄ square]. P has 2 Ni at 2.22 Å and 2 P at 2.23 and 2.24 Å. The shortest Ni–Ni distance is 3.10 Å.", "Formation energy: −0.345 eV per atom, from ferromagnetic fcc Ni (space group Fm-3m) and black P (space group Cmce; measured enthalpies start from red P or else from white P, which lies higher).", "Magnetism: no moments survive from a start with parallel spins.", "Band gap (BEEF-vdW): 0.45 eV, indirect, from a point near k = (0.47, 0.22, −0.45) to a point near k = (0.5, 0.02, −0.63). The least direct gap is 0.51 eV, at a point near k = (0.5, 0, −0.6). Here k is in the reciprocal axes of the conventional cell."]}, "run_times": {"this_calculation": ["VASP, BEEF-vdW single point, 3 runs (6 atoms): from 30 s (60 k-points, spin-polarised, light settings) to 50 s (216 k-points) on 16 vCPUs, summing to 2.2 min.", "The learned potential PET-OMat, finite-difference Hessian to precondition DFT's relaxation, 2 runs (6 atoms): 5 to 6 s each on 4 vCPUs (AMD EPYC).", "VASP, BEEF-vdW relaxation, 2 runs (6 atoms, 3 steps): 99 s (96 k-points) and 2.8 min (216 k-points) on 16 vCPUs.", "VASP, BEEF-vdW single point with band energies (6 atoms, 216 k-points, bands at 451 k-points): 91 s on 16 vCPUs (Intel Xeon).", "Together these used 2.2 vCPU-hours."]}}